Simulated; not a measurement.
{"what": "The passage of one Zr atom through monolayer 1T-PtSe₂ with no defect.", "series": ["Metals through monolayer 1T-PtSe₂ with no defect (the metal changes)", "Zr through openings in monolayer 1T-PtSe₂ (the opening changes)", "Zr through sheets with no defect (the sheet changes)"], "method": "Plane-wave PAW DFT in our DFT code, with a smooth cutoff about 570 eV, Gaussian smearing of 0.01 eV, a dipole correction and a search for lower electronic states at each minimum and top. Structures, and every value that names no other method, are from r²SCAN+rVV10 on Γ alone, at its own lattice constant. The values of HSE06+rVV10, rev-vdW-DF2, RPBE are single points at those structures, and not their own minima or saddles. HSE06's rVV10 has our DFT code's own fitted damping. RPBE has no dispersion. Each value under energies includes the change that r²SCAN+rVV10 gave on a Γ-centred 3×3 k-mesh. The periodic cell is neutral, with one guest, and the sheet free-standing, with no substrate, metal film or field. Energies are static, with no zero-point or thermal terms, and with collinear spin and no spin–orbit coupling.", "search": "The learned potential PET-MAD-S 1.6 proposed the structures: it dropped the atom on up to ten spots of each face (or of one, where they're alike) and put it at 16 random places in the sheet, all within 2.4 Å of the cell's middle, and relaxed 5 ways through, of which 2 had their minima relaxed in DFT. The minima and tops given here were then relaxed in r²SCAN+rVV10, with every atom free and the cell fixed, the tops by a climbing elastic band. The atom was also dropped on any of the usual sites that those lacked, and straight over the potential's best landing, in r²SCAN+rVV10 itself. The path is the lowest over all those hops, which may be joined through copies by symmetry. Hops that looked far lower than the highest weren't climbed. No search was made for a path on which one of the sheet's atoms goes on in the guest's place, so a lower route may exist. Bands were split at their relaxed dips, which then count as stops.", "lab_check": "The barriers are unchecked, as we found no measured one for a metal's passage through a known opening. Against related measurements, mostly on supported sheets or bulk crystals, r²SCAN+rVV10 missed two of our marks. Taking a top under the free atom's energy plus 0.3 eV as passable, it gave 4 of 5 reported outcomes (3 of them inferred with DFT's help), but not the only one that was blocked, Au at bilayer silica. For K on graphene it gave a binding 46% (0.46 eV) stronger, and a height just over 7% lower, than those on graphite, against marks of 25% and 7%. It met our marks on 6 bond lengths in graphene's holes (1.2% off on average; 4 are EXAFS fits of N-doped carbon powders) and on adatoms' sites and magnetism (5 of 6 right, but not Co's site).", "known_errors": "The search can miss a lower path or minimum. A second one, with other random starts and twice the effort, moved 5 of 58 random cases' barriers by over 0.1 eV: one down by 0.4 eV (53%), and four up by 8 to 14%. Another learned potential led DFT to a barrier over 0.1 eV lower in 2 of 27 (by 4 to 5%), and to such a deeper minimum in 1 of 28 (by 7% of its binding). Cells about twice as large moved 10 barriers by 0.05 eV on average (1.5% of their mean, but 45% of the smallest), and their binding energies by up to 7%, though the cases that depend most on the k-mesh weren't among them. In 4 cases VASP, on the same structures, differed by up to 0.02 eV in the barrier (at most 8%) and up to 0.13 eV in the binding energy (29% of that one).", "definitions": "A minimum counts if the guest has pulled none of the sheet's atoms from its place, or else only where no other was found. A landing is the lowest such one that an atom dropped from that side relaxed into, which can lie within the sheet, or at which the proposed paths stopped at over 1.8 Å from the middle on that side, if the way from there has the same top. A barrier is the path's top over that landing, so it leaves out the energy to get away again afterwards. The binding energy is the free atom's and the empty sheet's, less that of the deepest minimum that counts, which needn't lie on the path. A height is over the sheet's middle plane, as that lies about the atom. The solid metal is hcp Zr. Where the atom slides on from such a landing, over humps of under 0.1 eV, to a minimum that still lies over 0.2 Å on its side, that is the landing instead.", "empty_sheet": {"cell": "Pt16Se32", "unstrained_lattice_constant_A": 3.684, "faces_are_alike": true, "widest_straight_channel_radius_to_the_nuclei_A": 1.22, "cell_moment_muB": {"r²SCAN+rVV10": 0.0, "HSE06+rVV10": 0.0, "rev-vdW-DF2": 0.0, "RPBE": 0.0}, "highest_filled_and_lowest_empty_level_from_the_upper_vacuum_eV": {"r²SCAN+rVV10": [-5.87, -4.3], "HSE06+rVV10": [-6.06, -4.14]}}, "free_atom_moment_muB": {"r²SCAN+rVV10": 4.0, "HSE06+rVV10": 4.0, "rev-vdW-DF2": 2.0, "RPBE": 2.0}, "outcome": "From above the atom can stop at a height of 2.9 Å, but a way that never rises more than 0.1 eV above that leads on to a minimum that is 3.38 eV lower, in r²SCAN+rVV10 on the coarser k-mesh, if the spin changes freely. So that minimum is taken as the landing. In its deepest minimum the guest has taken the site of one Pt, which it has pushed 2.0 Å away. That minimum still counts, as that atom keeps at least half of its bonds.", "energies": {"barrier_from_above_eV": {"HSE06+rVV10": 2.34, "rev-vdW-DF2": 2.02, "RPBE": 2.11}, "binding_energy_eV": {"r²SCAN+rVV10": 7.23, "HSE06+rVV10": 7.49, "rev-vdW-DF2": 7.48, "RPBE": 6.74}, "top_over_the_free_atom_eV": {"r²SCAN+rVV10": -4.99, "HSE06+rVV10": -5.14, "rev-vdW-DF2": -5.45, "RPBE": -4.63}, "deepest_minimum_over_the_solid_metal_eV": {"r²SCAN+rVV10": -1.28}}, "rates": {"about": "log₁₀ of the passages a second of an atom at the upper landing, by Arrhenius's law with an assumed, and not calculated, attempt frequency of 10¹³ per second. It leaves out getting away on the far side, and the atom's leaving by easier ways.", "at_100_C": {"r²SCAN+rVV10": -17.3, "HSE06+rVV10": -18.6, "rev-vdW-DF2": -14.3, "RPBE": -15.5, "spread_in_decades": 4.3}, "at_400_C": {"r²SCAN+rVV10": -3.8, "HSE06+rVV10": -4.5, "rev-vdW-DF2": -2.1, "RPBE": -2.8, "spread_in_decades": 2.4}}, "landing_from_above": {"height_A": 0.3, "nearest_neighbours_A": {"Pt": [2.51], "Se": [2.58, 2.58, 2.62, 2.76]}, "guest_hirshfeld_moment_muB": 0.0, "guest_bader_charge_e": 1.99, "sheet_bonds_opened": ["Pt–Se from 2.51 to 4.53 Å", "Pt–Se from 2.51 to 4.53 Å", "Pt–Se from 2.51 to 3.12 Å", "Pt–Se from 2.51 to 3.55 Å"], "largest_move_of_a_sheet_atom_A": 2.05, "cell_moment_muB": {"r²SCAN+rVV10": 0.0, "HSE06+rVV10": 0.0, "rev-vdW-DF2": 0.0, "RPBE": 0.0}, "highest_filled_and_lowest_empty_level_from_the_upper_vacuum_eV": {"r²SCAN+rVV10": [-5.5, -4.56], "HSE06+rVV10": [-5.78, -4.4]}}, "top_of_the_path": {"nearest_neighbours_A": {"Se": [2.52, 2.75, 2.76, 2.94, 3.14], "Pt": [2.58, 2.59, 3.04]}, "guest_hirshfeld_moment_muB": 0.0, "guest_bader_charge_e": 1.95, "sheet_bonds_opened": ["Pt–Se from 2.51 to 3.86 Å", "Pt–Se from 2.51 to 4.03 Å", "Pt–Se from 2.51 to 4.09 Å"], "sheet_bonds_made": ["Pt–Pt from 3.68 to 2.76 Å"], "largest_move_of_a_sheet_atom_A": 1.26, "cell_moment_muB": {"r²SCAN+rVV10": 0.0, "HSE06+rVV10": 0.0, "rev-vdW-DF2": 0.0, "RPBE": 0.0}, "highest_filled_and_lowest_empty_level_from_the_upper_vacuum_eV": {"r²SCAN+rVV10": [-5.36, -4.96], "HSE06+rVV10": [-5.63, -4.83]}, "energy_of_bending_the_sheet_alone_eV": 6.2}, "path": {"about": "From above to below, in r²SCAN+rVV10, without the finer mesh. Energies count from the landing from above, and the images' include the smearing's entropy.", "steps": [{"minimum_eV": 0.0, "height_A": 0.3, "nearest_neighbours_A": {"Pt": [2.51], "Se": [2.58, 2.58, 2.62, 2.76]}}, {"hop": "climbed", "top_eV": 1.97, "images_height_A": [0.3, 0.48, 0.52, 0.73, 0.35, 0.07, -0.16, -0.14, -0.3], "images_eV": [0.0, 0.95, 1.54, 1.64, 1.97, 1.7, 1.36, 0.34, 0.0], "images_cell_moment_muB": [0, 0, 0, 0, 0, 0, 0, 0, 0]}, {"minimum_eV": 0.0, "height_A": -0.3, "nearest_neighbours_A": {"Pt": [2.51], "Se": [2.58, 2.58, 2.62, 2.76]}}]}, "structures": {"about": "Cartesian positions in Å, from r²SCAN+rVV10, of the guest and of 24 of the sheet's atoms about its way.", "cell": [[14.737, 0.0, 0.0], [-7.368, 12.763, 0.0], [0.0, 0.0, 17.0]], "empty": ["Pt -0.92 1.60 0.00", "Se 0.92 0.53 1.33", "Se -0.92 -0.53 -1.33", "Se -0.92 3.72 1.33", "Se -2.76 2.66 -1.33", "Pt 2.76 -4.79 0.00", "Pt 0.92 -1.60 0.00", "Se 2.76 -2.66 1.33", "Se 0.92 -3.72 -1.33", "Pt 2.76 1.60 0.00", "Se 4.61 0.53 1.33", "Se 2.76 -0.53 -1.32", "Pt 0.92 4.79 0.00", "Se 2.76 3.72 1.33", "Se 0.92 2.66 -1.33", "Pt 4.61 -1.60 0.00", "Se 4.60 -3.72 -1.33", "Se 4.61 2.66 -1.33", "Se -2.76 0.53 1.33", "Se -4.61 -0.53 -1.33", "Pt -0.92 -4.79 0.00", "Pt -2.76 -1.60 0.00", "Se -0.92 -2.66 1.33", "Se -2.76 -3.72 -1.33"], "landing_from_above": ["Zr 2.76 1.17 0.32", "Pt -0.96 1.58 0.02", "Se 0.66 0.44 1.63", "Se -0.92 -0.57 -1.26", "Se -0.93 3.71 1.33", "Se -2.78 2.63 -1.29", "Pt 2.76 -4.79 0.06", "Pt 0.92 -1.61 0.10", "Se 2.76 -2.68 1.43", "Se 0.92 -3.69 -1.24", "Pt 2.76 2.31 -1.91", "Se 4.87 0.44 1.63", "Se 2.76 -0.77 -1.45", "Pt 0.89 4.77 -0.02", "Se 2.76 3.73 1.34", "Se 0.47 2.85 -1.63", "Pt 4.61 -1.61 0.10", "Se 4.61 -3.69 -1.24", "Se 5.06 2.85 -1.63", "Se -2.77 0.51 1.40", "Se -4.61 -0.56 -1.26", "Pt -0.92 -4.79 0.06", "Pt -2.77 -1.62 0.07", "Se -0.94 -2.68 1.42", "Se -2.76 -3.74 -1.27"], "top_of_the_path": ["Zr 1.83 0.32 0.45", "Pt -0.94 1.58 0.31", "Se 0.24 0.62 2.38", "Se -0.99 -0.42 -1.32", "Se -0.95 3.79 1.55", "Se -2.62 2.60 -1.23", "Pt 2.76 -4.86 -0.16", "Pt 0.82 -1.85 -0.53", "Se 2.66 -2.64 1.06", "Se 0.91 -4.21 -1.72", "Pt 3.32 2.43 0.51", "Se 4.63 0.54 1.31", "Se 2.75 -0.86 -1.86", "Pt 0.94 4.82 0.26", "Se 2.76 4.24 1.90", "Se 1.01 2.51 -1.00", "Pt 4.53 -1.58 -0.22", "Se 4.62 -3.77 -1.45", "Se 4.74 2.70 -1.43", "Se -2.86 0.46 1.40", "Se -4.61 -0.54 -1.36", "Pt -0.93 -4.85 -0.14", "Pt -2.78 -1.60 -0.03", "Se -0.82 -2.68 1.09", "Se -2.80 -3.74 -1.38"]}, "run_times": ["relaxation with r²SCAN+rVV10 in our DFT code (3 atoms): 9 s on 8 vCPUs (AMD EPYC).", "starting structures, relaxed by the learned potential PET-MAD-S 1.6 (48 atoms): 30 s on 4 vCPUs (AMD EPYC).", "r²SCAN+rVV10 relaxations in our DFT code, with searches for lower electronic states, 14 runs (48 to 49 atoms): 60 to 1,364 s each on 16 vCPUs (AMD EPYC, Intel Xeon, Intel Xeon 6975P-C).", "a search for resting places and paths, by the learned potential PET-MAD-S 1.6 (49 atoms): 650 s on 8 vCPUs (Intel Xeon).", "r²SCAN+rVV10 climbing elastic band in our DFT code, with a search for lower electronic states at its top, 9 runs (49 atoms): 1,091 to 9,957 s each on 16 vCPUs (Intel Xeon, Intel Xeon 6975P-C).", "single points in our DFT code, with searches for lower electronic states, by r²SCAN+rVV10, rev-vdW-DF2, RPBE, 5 runs (1 to 49 atoms): 162 to 1,191 s each on 16 vCPUs (AMD EPYC, Intel Xeon).", "HSE06+rVV10 single point in our DFT code, started from r²SCAN+rVV10's, with searches for lower electronic states, 4 runs (48 to 49 atoms): 31 to 39 s each on one H100.", "single points in our DFT code, with searches for lower electronic states, by r²SCAN+rVV10 (48 atoms): 1,944 s on 16 vCPUs (Intel Xeon).", "HSE06+rVV10 single point in our DFT code, started from r²SCAN+rVV10's, with searches for lower electronic states (1 atoms): 23 s on one H200.", "r²SCAN+rVV10 single points of the free atom in our DFT code, from 2 starts of its spin, with searches for lower electronic states (1 atoms): 319 s on 8 vCPUs (Intel Xeon).", "rev-vdW-DF2 single points of the free atom in our DFT code, from 2 starts of its spin, with searches for lower electronic states (1 atoms): 199 s on 8 vCPUs (AMD EPYC).", "RPBE single points of the free atom in our DFT code, from 2 starts of its spin, with searches for lower electronic states (1 atoms): 49 s on 8 vCPUs (AMD EPYC).", "HSE06+rVV10 single points of the free atom in our DFT code, from 2 starts of its spin, with searches for lower electronic states (1 atoms): 359 s on 8 vCPUs (AMD EPYC).", "r²SCAN+rVV10 relaxation of the solid metal in our DFT code (2 atoms): 12 s on 8 vCPUs (AMD EPYC)."]}